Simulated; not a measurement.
{"formula": "W6Fe7", "space_group": "R-3m", "property": "a calculation that gave no result", "of": {"calculation": "magnetocrystalline anisotropy", "settings": {"functional": "r2SCAN", "self-consistent": false}}, "method": {"name": "magnetocrystalline anisotropy, for the crystal as relaxed in r²SCAN", "program": "dft"}, "notes": ["The remaining notes are on the crystal's structure and ground state.", "r²SCAN puts the magnetic metals Cr, Fe and Co too low in energy beside many of their compounds, so one that has been made can seem unstable, most of all where that element is among its competing phases.", "r²SCAN can give a metal moments that are too large, or that the real one lacks, and can choose the wrong order."], "structure": {"cell": {"a": 4.777, "c": 26.122}, "sites": [["W", "6c", 0, 0, 0.1679], ["W", "6c", 0, 0, 0.3487], ["W", "6c", 0, 0, 0.4521], ["Fe", "3a", 0, 0, 0], ["Fe", "18h", 0.1656, 0.8344, 0.7429]], "relaxed_in": "r²SCAN", "starting_structure": "a calculated one from the Materials Project"}, "ground_state": {"method": "r²SCAN", "program": "dft", "energy_above_hull_meV_per_atom": 129, "magnetic_order": "antiferromagnetic"}, "notes_on_the_results": {"notes": ["The anisotropy is not settled, since the spins' response to spin–orbit coupling comes out unstable. An unstable response may be the method's fault, or the calculated collinear order may be no minimum."]}, "run_times": {"this_calculation": ["r²SCAN single point with force-theorem magnetic anisotropy, stopped by an error, 3 runs (26 atoms, 128 k-points, spin-polarised): 92 s to 5.7 min each on 16 vCPUs (AMD EPYC), summing to 9.4 min."]}}